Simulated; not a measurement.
{"formula": "Th2CH2", "space_group": "P-3m1", "property": "orbital make-up of the electronic states", "method": {"name": "r²SCAN, with Löwdin's projections of the states", "program": "our DFT code", "known_error": "In our tests on 61 crystals, our DFT code and VASP agreed within 0.05 eV on a centre and 1 point on a share nine times in ten, but another choice of orbitals often changes a share by 10 to 60% of itself, and typically moves a centre by 0.1 eV, or by 0.3 for an early metal's d and 0.7 for a metal's p."}, "notes": ["Our DFT code projects the states on free atoms' orbitals, made orthogonal by Löwdin's method, and our own script averages over energy, so counts and shares are approximate.", "A shell's centre is the mean energy of the middle 80% of its filled states, over all its element's atoms, and its marks are the means around their 10% and 90% points. Its count includes its share of the bonds, so a formally empty shell has one too.", "Energies are from the Fermi level, and states are counted down to −12 eV, or −17 for Th 6d and C 2p. A shell may have gaps between its marks, so its centre is a mean and needn't be a level. Weight in a distant band can pull a mark far out, and the centre too.", "Densities of states are of both spins, and are converged to about 5%, except beside narrow peaks and in dips. Those at the Fermi level are averaged over about 0.1 eV, so beside a steep edge they take in its tail.", "The rest of the states lies in shells that aren't named, such as most elements' outer s, or in no orbital, as between the atoms. Most metals' empty p shells aren't projected on, so their neighbours' counts and shares take in part of that weight.", "The d shell of Th is wide enough to take in part of the neighbours' states, so its weight in the filled states and at the Fermi level can be too high.", "The f shell of Th is empty in the free atom, so its count is mixed in from other states, and its weight in the filled states and at the Fermi level depends much on the projection.", "These states are calculated without spin–orbit coupling, which would split Th 5f and Th 6d."], "structure": {"cell": {"a": 3.814, "c": 6.313}, "sites": [["Th", "2d", "1/3", "2/3", 0.2314], ["C", "1a", 0, 0, 0], ["H", "2d", "1/3", "2/3", 0.6174]], "relaxed_in": "r²SCAN", "starting_structure": "a calculated one from the Alexandria database"}, "values": {"filled_shells": {"Th 6d": {"electrons_per_atom": 2.5, "centre_eV": null, "lower_mark_eV": null, "upper_mark_eV": -0.6}, "Th 5f": {"electrons_per_atom": 0.5, "centre_eV": -2.39, "lower_mark_eV": -6.0, "upper_mark_eV": -0.5}, "C 2p": {"electrons_per_atom": 3.1, "centre_eV": -2.18, "lower_mark_eV": -3.2, "upper_mark_eV": -1.4}, "H 1s": {"electrons_per_atom": 1.1, "centre_eV": -4.95, "lower_mark_eV": -5.8, "upper_mark_eV": -2.6}}, "states_at_the_fermi_level_per_eV_per_atom": 0.22, "mean_states_per_eV_per_atom_in_ranges_from_the_fermi_level": {"−1.5 to 0 eV": 0.3, "−0.3 to 0 eV": 0.16, "0 to 0.3 eV": 0.28, "0 to 1.5 eV": 0.38}, "shares_at_the_fermi_level_percent": {"Th 6d": 59, "Th 5f": 28, "C 2p": 7, "H 1s": 1, "the rest": 6}, "states_at_the_fermi_level_per_eV_per_atom_of_its_element": {"Th 6d": 0.33, "Th 5f": 0.16, "C 2p": 0.078, "H 1s": 0.004}}, "ground_state": {"method": "r²SCAN", "program": "our DFT code", "energy_above_hull_meV_per_atom": 0, "magnetic_order": "none"}, "notes_on_the_results": {"notes": ["Part of Th 6d lies far down, among the s bands, which pull its lower mark down to −7.3 eV, and can pull its centre too, which comes out at −2.77 eV, so neither is given as a value.", "Within 1.5 eV of the Fermi level the density of states, per eV and atom and averaged over about 0.1 eV, is highest (0.74) at the upper end of that range. Within 1.5 eV of the Fermi level it is lowest (0.12) at −0.30 eV."]}, "run_times": {"this_property": ["Our DFT code, r²SCAN single point with density of states (5 atoms, 726 k-points, 4,400-point k-mesh for the density of states): 10 s on 4 vCPUs (AMD EPYC)."]}}